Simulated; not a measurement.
{"formula": "AlRhSe3", "space_group": "Pnma", "property": "electric field gradients and quadrupole couplings", "method": {"name": "r²SCAN", "program": "dft", "known_error": "In our tests on 74 crystals, 83 quadrupole couplings of various elements lay typically 10% from the measured ones, and within 25% four times in five, though small ones can be far off."}, "notes": ["The gradients are for atoms at rest. Vzz is the tensor's principal value of largest size. A coupling is the size of eQVzz/h, for the isotope's tabulated quadrupole moment Q (Stone, IAEA, INDC(NDS)-0833, 2021). A site's number counts its element's sites in the structure's order.", "The remaining notes are on the crystal's structure and ground state.", "The gap in r²SCAN is typically 20 to 30% too narrow, by our tests."], "caution": "Some of these results are doubtful; see the notes after them.", "structure": {"cell": {"a": 10.104, "b": 3.773, "c": 12.385}, "sites": [["Al", "4c", 0.2363, 0.25, 0.2066], ["Rh", "4c", 0.4062, 0.25, 0.8918], ["Se", "4c", 0.2624, 0.25, 0.396], ["Se", "4c", 0.4056, 0.25, 0.6839], ["Se", "4c", 0.4322, 0.25, 0.0925]], "relaxed_in": "r²SCAN", "starting_structure": "a guess, made by putting other elements into another crystal's structure, and relaxing or resizing it with learned potentials"}, "values": {"sites": {"Al": {"Vzz_1e21_V_per_m2": 0.55, "asymmetry": 0.65, "Vzz_axis": "along a", "isotope": "27Al", "quadrupole_coupling_size_MHz": 1.95, "highest_NQR_line_MHz": 0.547}, "Rh": {"Vzz_1e21_V_per_m2": 2.24, "asymmetry": 0.21}, "Se1": {"Vzz_1e21_V_per_m2": -12.2, "asymmetry": 0.47}, "Se2": {"Vzz_1e21_V_per_m2": -8.31, "asymmetry": 0.87}, "Se3": {"Vzz_1e21_V_per_m2": 4.04, "asymmetry": 0.7}}}, "ground_state": {"method": "r²SCAN", "program": "dft", "energy_above_hull_meV_per_atom": 2, "magnetic_order": "none"}, "notes_on_the_results": {"notes": ["By Löwdin's projections, Al's p orbital along the axis of Vzz holds 0.55 electrons, and the two across it 0.54 each on average. These counts move charge from anions to cations, so they compare only between sites with like neighbours, and to about 0.03 electron. In our tests an imbalance of under 0.2 electron followed the gradient poorly.", "Where the asymmetry is near 1, Vzz's sign and axis say little."]}, "run_times": {"this_property": ["r²SCAN single point with electric field gradients (20 atoms, 84 k-points): 46 s on 4 vCPUs (AMD EPYC).", "r²SCAN single point (20 atoms, 84 k-points): 63 s on 4 vCPUs (AMD EPYC).", "Together these used 7.3 vCPU-minutes."]}}